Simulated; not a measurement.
{"molecule": "Hf(NEt2)2", "what": "The cross section and rate for the ionisation of bis(diethylamido)hafnium by electrons, with its polarisability, in the gas", "formula": "C8H20HfN2", "ligands": {"NEt2": "diethylamido"}, "about": "Each species is calculated as one molecule in vacuum, in its lowest form found. Molecules are chosen to fill series, and some have never been made.", "series": ["The ions of M(NEt2)2, in the gas", "The ions of HfX2, in the gas", "The ions of Hf(NEt2)ₙ, in the gas"], "method": {"structure": "The lowest form found of the neutral, a singlet, from starts that the learned potential OrbMol-v2 proposed. It was relaxed in ωB97X-D3(BJ), in PySCF.", "cross_section": "The binary-encounter-Bethe (BEB) model of Kim and Rudd (Phys. Rev. A 50, 3954), a formula with no fitted constant, on the binding and kinetic energies of Hartree–Fock orbitals from PySCF 2.15.1. Those are in def2-TZVP. The level with the largest share (100%) of the orbital that ωB97X-D3(BJ)'s ion lacks is moved to ωB97M-V's vertical ionisation energy, as is any that lies above that, and the others keep Hartree–Fock's energies, which are often too deep. The rates depend strongly on those levels, so they're rougher than the peak. It's the total over all the ions that a collision gives, but leaves out excitation followed by autoionisation. Orbitals of like energies are listed together. Atoms beyond Ne have that basis uncontracted, and SBKJC core potentials, after Huo and Kim (Chem. Phys. Lett. 319, 576). Ionisation from those cores is left out.", "on_G₀W₀'s_levels": "The same sum, on ωB97X-D3(BJ)'s orbitals in that basis, with their binding energies from PySCF's G₀W₀ (density-fitted, by analytic continuation), and with no level moved. Each estimates a band of the photoelectron spectrum, without spin–orbit coupling, though beyond about 20 eV a real band often breaks up into satellites. Levels that DFT puts deeper than 40 eV only keep DFT's energies, and are marked so. A level's make-up is Löwdin's, in the free atoms' orbitals.", "dipole_and_polarisability": "ωB97M-V without its VV10 term, in PySCF, with all electrons in x2c-TZVPPall and diffuse functions. The polarisability is the electronic part alone, from the dipole in small static fields."}, "checks_against_measurements": ["On 1 measured peak cross section of a transition metal's compound, BEB on Hartree–Fock's levels is off by 0.30 Å² (2.0%), but that is too few to judge. BEB on G₀W₀'s levels is off by 9.7%.", "The rates, and the cross sections away from the peak, aren't checked.", "On 23 measured first photoelectron bands of transition metals' compounds (mostly closed shells), G₀W₀ is off by a mean of 0.25 eV (2.6%) and at most 0.7 eV, which passes the limit of 5% that was set beforehand. Their deeper levels aren't checked.", "On 16 measured polarisabilities (of hydrides, halides, three metallocenes and OsO4), ωB97M-V is off by a mean of 0.31 Å³ (3.6%), which passes the limit of 6% that was set beforehand, as do its trends. It had no case like this one, so this counts as unchecked."], "vertical_ionisation_energy_eV": {"ωB97M-V": 6.02, "PBE0-D3(BJ)": 5.72, "r²SCAN-D4": 5.57, "B2GP-PLYP-D3(BJ)": 5.81}, "Hartree–Fock_orbitals_[binding_eV,kinetic_eV,electrons]": [[6.0, 16.0, 2, "moved to the ionisation energy"], [9.2, 40.9, 2], [9.6, 40.0, 2], [11.8, 41.6, 2], [12.1, 38.4, 2], [13.0, 33.6, 4], [13.5, 32.3, 4], [13.9, 28.9, 4], [14.3, 28.8, 4], [15.2, 33.5, 4], [15.5, 29.2, 8], [17.4, 26.6, 6], [17.9, 25.3, 2], [20.9, 37.7, 4], [23.3, 34.6, 4], [26.1, 39.3, 4], [27.7, 36.4, 4], [31.9, 44.8, 4], [44.7, 43.4, 6], [81.5, 33.2, 2], [305.7, 436.0, 16], [422.5, 601.9, 4]], "BEB_cross_section_Å²": {"8 eV": 1.35, "10 eV": 2.65, "12 eV": 4.06, "15 eV": 6.79, "20 eV": 13.2, "30 eV": 22.5, "50 eV": 29.9, "70 eV": 31.3, "100 eV": 30.2, "200 eV": 23.7, "500 eV": 13.8, "1000 eV": 8.36}, "its_peak": {"eV": 71, "Å²": 31.3}, "BEB_rate_coefficient_for_Maxwellian_electrons_m³_per_s": {"kT = 2 eV": {"value": 3.3e-15, "with_the_methods'_highest_and_lowest_ionisation_energies": [3.3e-15, 4.4e-15]}, "kT = 3 eV": {"value": 1.4e-14, "with_the_methods'_highest_and_lowest_ionisation_energies": [1.4e-14, 1.7e-14]}, "kT = 5 eV": {"value": 5.9e-14, "with_the_methods'_highest_and_lowest_ionisation_energies": [5.9e-14, 6.6e-14]}, "kT = 10 eV": {"value": 2.4e-13, "with_the_methods'_highest_and_lowest_ionisation_energies": [2.4e-13, 2.6e-13]}}, "on_G₀W₀'s_levels": {"G₀W₀_levels_[binding_eV,kinetic_eV,electrons,make-up]": [[5.9, 17.5, 2, "61% Hf 6s, 32% Hf 5d"], [8.2, 41.9, 2, "71% N 2p"], [8.5, 40.9, 2, "59% N 2p"], [10.6, 43.0, 2, "37% N 2p, 28% C 2p"], [11.1, 39.4, 2, "33% C 2p, 30% N 2p"], [12.2, 34.0, 4, "48% C 2p, 38% H 1s"], [12.6, 32.9, 4, "58% C 2p, 30% H 1s"], [13.0, 29.8, 4, "51% C 2p, 41% H 1s"], [13.5, 29.4, 4, "58% C 2p, 36% H 1s"], [14.0, 33.2, 4, "68% C 2p"], [14.4, 30.4, 8, "59% C 2p, 26% H 1s"], [15.9, 27.1, 6, "58% C 2p, 22% H 1s"], [16.4, 25.5, 2, "54% C 2p, 22% H 1s"], [18.6, 38.5, 4, "32% H 1s, 30% C 2p"], [20.8, 35.6, 4, "36% C 2s, 32% H 1s"], [22.8, 40.4, 4, "40% C 2s, 26% H 1s"], [24.1, 37.4, 4, "58% C 2s, 26% H 1s"], [26.9, 45.2, 4, "36% N 2s, 33% C 2s"], [40.6, 43.4, 6, "98% Hf 5p", "DFT's"], [73.0, 33.7, 2, "98% Hf 5s", "DFT's"], [279.8, 435.5, 16, "99% C 1s", "DFT's"], [391.5, 601.4, 4, "100% N 1s", "DFT's"]], "BEB_cross_section_Å²": {"8 eV": 1.39, "10 eV": 3.09, "12 eV": 4.82, "15 eV": 8.63, "20 eV": 16.3, "30 eV": 26.7, "50 eV": 34.5, "70 eV": 35.7, "100 eV": 34.2, "200 eV": 26.6, "500 eV": 15.4, "1000 eV": 9.25}, "its_peak": {"eV": 68, "Å²": 35.7}, "BEB_rate_coefficient_for_Maxwellian_electrons_m³_per_s": {"kT = 2 eV": 3.8e-15, "kT = 3 eV": 1.7e-14, "kT = 5 eV": 7.2e-14, "kT = 10 eV": 2.9e-13}, "agreement": "Its first level, at 5.93 eV, is 2% below ωB97M-V's vertical ionisation energy. Its peak is 14% above that on Hartree–Fock's levels, and its rate at kT = 3 eV is 19% above theirs."}, "in_ωB97M-V": {"dipole_moment_D": 1.18, "mean_polarisability_Å³": 29.4}, "atoms_in_ωB97X-D3(BJ)_Å": "Hf 0.000 0.000 0.000; C 1.909 3.472 1.451; C 0.554 2.768 1.413; N 0.630 1.300 1.448; C 1.246 0.775 2.686; C 0.490 1.124 3.966; H 2.563 3.096 0.648; H 2.427 3.321 2.411; H 1.780 4.558 1.315; H -0.085 3.141 2.234; H 0.032 3.053 0.482; H 1.300 -0.328 2.601; H 2.297 1.108 2.763; H -0.562 0.807 3.894; H 0.948 0.618 4.831; H 0.507 2.206 4.172; C -0.537 -0.627 -4.069; C -1.252 -0.639 -2.719; N -0.852 0.452 -1.804; C -1.140 1.792 -2.335; C -2.621 2.069 -2.585; H -0.809 0.254 -4.670; H -0.808 -1.521 -4.653; H 0.556 -0.620 -3.929; H -2.346 -0.633 -2.869; H -1.036 -1.604 -2.218; H -0.759 2.529 -1.606; H -0.564 1.971 -3.262; H -2.770 3.120 -2.879; H -3.209 1.875 -1.674; H -3.029 1.441 -3.394", "run_times": ["ωB97X-D3(BJ) relaxations of a neutral species, with its vibrations, and its single points in four functionals and with spin–orbit coupling, and its ions at that structure, its Hartree–Fock orbitals and its dipole in small fields, in PySCF (31 atoms): 3,198 s on 16 vCPUs (Intel Xeon).", "ωB97X-D3(BJ) single points of a neutral and its cation, with the neutral's Hartree–Fock orbitals and G0W0 levels, in PySCF (31 atoms): 514 s on 16 vCPUs (Intel Xeon)."]}